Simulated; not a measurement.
{"formula": "Fe2MnAl", "space_group": "I4mm", "property": "Raman spectrum", "method": {"name": "harmonic modes at Γ, from force constants by displacements in r²SCAN", "program": "The DFT code, with our own scripts for the modes and their symmetries", "known_error": "In our tests on 8 metals, half of 23 measured Raman lines were met within 2.1%, but three were 13 to 15% off."}, "notes": ["The lines' areas aren't calculated.", "Scattering by magnons is left out.", "The k-points can move a metal's low modes far: in our tests a denser mesh raised one by half in one metal, and made a large imaginary one real in another.", "The remaining notes are on the crystal's structure and ground state.", "r²SCAN puts the magnetic metals Cr, Fe and Co too low in energy beside many of their compounds, so one that has been made can seem unstable, most of all where that element is among its competing phases.", "A non-collinear magnetic order, of which none was calculated, may be lower.", "r²SCAN can give a metal moments that are too large, or that the real one lacks, and can choose the wrong order."], "caution": "Some of these results are doubtful; see the notes after them.", "values": {"lines_allowed_by_symmetry": 6, "strongest_line_cm-1": null, "strongest_line_percent_of_area": null, "strongest_line_efficiency_1e-9_per_cm_per_sr": null, "total_efficiency_1e-9_per_cm_per_sr": null, "lines": [{"frequency_cm-1": 198, "symmetry": "B1", "kinetic_energy_and_motion": "Fe 100%"}, {"frequency_cm-1": 201, "symmetry": "E", "kinetic_energy_and_motion": "Fe 64%, Mn 30%"}, {"frequency_cm-1": 208, "symmetry": "E", "kinetic_energy_and_motion": "Fe 77%, Mn 18%"}, {"frequency_cm-1": 216, "symmetry": "A1", "kinetic_energy_and_motion": "Mn 61%, Al 32%"}, {"frequency_cm-1": 323, "symmetry": "A1", "kinetic_energy_and_motion": "Al 54%, Fe 35%"}, {"frequency_cm-1": 360, "symmetry": "E", "kinetic_energy_and_motion": "Al 76%, Mn 24%"}], "optical_modes_by_where_symmetry_allows_them": {"Raman": "B1", "Raman and infrared": "2A1 + 3E"}}, "structure": {"cell": {"a": 3.622, "c": 7.716}, "sites": [["Fe", "4b", 0, 0.5, 0], ["Mn", "2a", 0, 0, 0.2472], ["Al", "2a", 0, 0, 0.7484]], "relaxed_in": "r²SCAN", "starting_structure": "a calculated one from the Materials Project"}, "ground_state": {"method": "r²SCAN", "program": "dft", "energy_above_hull_meV_per_atom": 80, "magnetic_order": "antiferromagnetic"}, "notes_on_the_results": {"notes": ["In r²SCAN the crystal has no gap, so any laser would be in resonance.", "A separate calculation of its harmonic spectrum, by frozen waves, found no imaginary mode at its own wavevectors.", "The remaining notes are on the crystal's structure and ground state.", "The crystal's structure is within 0.1 Å of space group I4/mmm.", "The crystal's relaxation began in space group Fm-3m with 4 atoms in the primitive cell, and didn't keep that symmetry.", "Another structure of this formula, one from the Materials Project in space group F-43m, lies 71 meV per atom below the crystal."]}, "run_times": {"this_property": ["r²SCAN finite-difference Γ-point phonons with their ground state (8 atoms, 968 k-points, spin-polarised): 16 min on 16 vCPUs (Intel Xeon)."]}}